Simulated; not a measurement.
{"formula": "NpH3", "space_group": "Cmc2_1", "property": "relaxed structure and formation energy", "method": {"name": "r²SCAN", "program": "dft", "known_error": "On compounds of Pa to Cm in our tests, with or without rVV10, it missed over 50 measured formation enthalpies by 0.07 to 0.08 eV per atom and 147 volumes by 2.2% on average."}, "notes": ["A learned potential took the relaxation's first steps, and DFT finished it. No distortion of lower symmetry was looked for, except any that an order of spins or orbitals brings, so the crystal may be unstable against one.", "The values with spin–orbit coupling rest on a further run, with no atom moved and the spins started along c. All the others leave it out. With Pa to Cm we haven't tested the coupling's effect on the formation energy, which can differ much between functionals.", "The hull is built from a list of measured and predicted phases of these elements, in the same method. Most of those were relaxed by a learned potential and then loosely by DFT, which in a few left the potential's cell as it was.", "In our tests the cohesive energies of Th to Cm missed by up to 1 eV per atom.", "The formation energy leaves out zero-point energy, which matters with so much hydrogen.", "A label such as Np1 counts that element's sites, in the structure's order.", "The formation energy is relative to α-Np and H₂ molecules.", "A partly filled 5f shell has several states in r²SCAN, and a calculation can end in one that is up to 0.1 eV per atom above the lowest, with another gap and another ranking of the magnetic orders. An order of the 5f electrons can distort a crystal far more here than it really does: in our tests it strained a cubic one by 3.5%.", "The moments on neptunium are the spins alone, without the orbital moment, which opposes the spin and is usually as large or larger. The real moments on neptunium, and their order, may be quite different, or they may vanish.", "Neptunium has no stable isotope, so this crystal is radioactive.", "Its two gaps alone don't show whether spin–orbit coupling has inverted the bands.", "With spin–orbit coupling a gap in r²SCAN is usually too narrow, unless the bands are inverted, so it needn't be nearer the real one than the gap without.", "r²SCAN can choose the wrong magnetic order, or give one to a crystal that really has none."], "caution": "Some of these results are doubtful; see the notes after them.", "structure": {"cell": {"a": 11.281, "b": 6.524, "c": 6.725}, "sites": [["Np", "4a", 0, 0.1667, 0], ["Np", "8b", 0.166, 0.3347, 0.5002], ["H", "4a", 0, 0.1527, 0.3424], ["H", "4a", 0, 0.1954, 0.6574], ["H", "4a", 0, 0.4981, 0.9392], ["H", "8b", 0.1517, 0.3469, 0.1574], ["H", "8b", 0.1665, 0.0008, 0.5864], ["H", "8b", 0.1733, 0.3253, 0.8426]], "relaxed_in": "r²SCAN", "before_relaxation": {"source": "a calculated one from the Materials Project", "left_out_as_compressed": true, "compared_with": "the relaxed cell, which is over 3% larger"}}, "values": {"formation_energy_eV_per_atom": -0.591, "energy_above_hull_meV_per_atom": 41, "cohesive_energy_eV_per_atom": 3.43, "band_gap_eV": 0.58, "gap_is_direct": false, "least_direct_gap_eV": 0.6, "density_g_per_cm3": 9.67, "volume_Å3_per_atom": 10.31, "magnetic_order": "ferrimagnetic", "kind_of_order_is_decided_in_this_method": false, "net_moment_μB_per_formula_unit": 1.33, "formation_energy_with_spin_orbit_eV_per_atom": -0.555, "band_gap_with_spin_orbit_eV": 0.4, "dimensions_of_bonding": 3, "is_polar": true, "nearest_neighbours_Å": {"H–H": 2.14, "Np–H": 2.2}, "neighbours": {"Np1 and Np2": "11 H at 2.20 to 2.60 Å", "H1, H2, H4 and H6": "1 H at 2.14 Å and 4 Np at 2.30 to 2.60 Å", "H3": "3 Np (1 at 2.20 and 2 at 2.21 Å)", "H5": "3 Np at 2.25 Å"}, "shortest_distances_of_other_pairs_Å": {"Np–Np": 3.75}, "lowest_mixture_of_other_formulas": [{"formula": "Np4H11", "space_group": "C2/m", "share_of_atoms": 0.938, "formation_energy_eV_per_atom": -0.573, "structure_is_by_analogy": true}, {"formula": "H2", "share_of_atoms": 0.062}], "energy_above_that_mixture_meV_per_atom": -54}, "measured": ["Measured on NpH3 (P-3c1): density 9.64 g/cm³ (298 K).", "Measured on NpH3 (trigonal, P-3c1): density 9.64 g/cm³."], "notes_on_the_results": {"notes": ["The crystal's relaxation moved far from the starting structure.", "The crystal's structure is within 0.1 Å of space group P6_3cm.", "The crystal's relaxation began in space group P-3c1 with 24 atoms in the primitive cell, and didn't keep that symmetry.", "The crystal lies 41 meV per atom above another structure of this formula, one built by analogy with a form of UH₃, in space group Pm-3n. That structure has a formation energy of −0.632 eV per atom and 9.3 Å³ per atom, and is listed with 8 atoms in its primitive cell. On its own mesh of k-points, that structure's gap is 0.2 eV in r²SCAN (a full calculation may find another magnetic order, and a gap that differs by about 1 eV).", "Another structure of this formula, one from the Materials Project in space group P-3c1, lies 8 meV per atom above the crystal.", "The magnetic order is undecided, since the order that was lowest in rougher runs has no final run on this structure.", "The pattern of the opposed spins is in doubt, since the order that was lowest in rougher runs seems to lack a change of structure by which the ground state gained.", "The band gap is indirect, from a point near k = (0.58, 0, 0) to Γ. Both edges of the gap belong to the majority spin. The least direct gap within one spin lies at Γ. r²SCAN puts the filled 5f levels of neptunium too high and the empty ones too low, so the real gap may be much wider than r²SCAN's. Here k is in the reciprocal axes of the conventional cell."]}, "run_times": {"relaxation_and_ground_state": ["r²SCAN single point (24 atoms, 4×4×4 k-mesh, spin-polarised): 43 s on 4 vCPUs (AMD EPYC).", "r²SCAN single point, 23 runs (spin-polarised): from 22 s (24 atoms, 180 k-points, light settings) to 8.3 min (24 atoms, 486 k-points) on 16 vCPUs (AMD EPYC), summing to 57 min.", "r²SCAN relaxation, 8 runs (24 atoms, spin-polarised): from 1.9 min (180 k-points, 8 steps) to 20 min (486 k-points, 5 steps) on 16 vCPUs (AMD EPYC), summing to 71 min.", "r²SCAN single point with band energies, 3 runs (24 atoms, spin-polarised): from 46 s (48 k-points, bands at 14 k-points) to 4.6 min (486 k-points, bands at 154 k-points) on 16 vCPUs (AMD EPYC), summing to 9.0 min.", "r²SCAN+SOC single point with band energies, 2 runs (24 atoms, 48 k-points): 3.5 min (bands at 14 k-points) and 12 min (with a search for the band edges over many further k-points) on 16 vCPUs (AMD EPYC).", "Together these used 41 vCPU-hours."]}}